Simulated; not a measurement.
{"formula": "NaOsAsO6", "space_group": "C2", "property": "electric field gradients and quadrupole couplings", "method": {"name": "r²SCAN", "program": "dft", "known_error": "These runs use the DFT code's usual PAW data, as the ground state did."}, "notes": ["The gradients are for atoms at rest. Vzz is the tensor's principal value of largest size. A coupling is the size of eQVzz/h, for the isotope's tabulated quadrupole moment Q (Stone, IAEA, INDC(NDS)-0833, 2021). A site's number counts its element's sites in the structure's order.", "Spin–orbit coupling is left out, which can move the gradients at and beside Os. In our tests it moved some heavy elements' by next to nothing, and Bi's in Bi₂Se₃ by over half.", "We haven't compared a gradient at Os with measurement, so the known error doesn't cover it.", "The gradients are those of the magnetic state, whose order, uneven filling of the orbitals or slight distortion can give a site a gradient or an asymmetry that the structure's symmetry forbids. Where it makes a site's atoms differ, the largest is given. An NQR line leaves out the hyperfine field of that order, which would split it.", "The gradient at Os depends on how its open d shell is filled, which spin–orbit coupling, left out here, can change. In our tests on four salts of Fe with nearly degenerate d orbitals, the splittings were mostly 1.6 to 3 times too large.", "The remaining notes are on the crystal's structure and ground state.", "With spin–orbit coupling a gap in r²SCAN is usually too narrow, so it needn't be nearer the real one than the gap without.", "The magnetic orders were compared without spin–orbit coupling, which is strong on Os, and can change which is lowest.", "r²SCAN can choose the wrong magnetic order, or give one to a crystal that really has none."], "caution": "Some of these results are doubtful; see the notes after them.", "structure": {"cell": {"a": 11.343, "b": 8.698, "c": 5.024, "beta": 115.81}, "sites": [["Na", "2a", 0, 0, 0], ["Na", "2b", 0, 0.4961, 0.5], ["Os", "4c", 0.2493, 0.8316, 0.7729], ["As", "4c", 0.2368, 0.1637, 0.7127], ["O", "4c", 0.145, 0.3082, 0.4553], ["O", "4c", 0.1451, 0.9994, 0.5142], ["O", "4c", 0.1475, 0.1806, 0.9398], ["O", "4c", 0.1493, 0.5007, 0.0484], ["O", "4c", 0.1497, 0.8028, 0.9761], ["O", "4c", 0.1535, 0.6849, 0.4669]], "relaxed_in": "r²SCAN", "starting_structure": "a calculated one from the Alexandria database"}, "values": {"sites": {"Na1": {"Vzz_1e21_V_per_m2": -0.52, "asymmetry": 0.46, "isotope": "23Na", "quadrupole_coupling_size_MHz": 1.3, "highest_NQR_line_MHz": 0.674}, "Na2": {"Vzz_1e21_V_per_m2": 0.73, "asymmetry": 0.52, "isotope": "23Na", "quadrupole_coupling_size_MHz": 1.82, "highest_NQR_line_MHz": 0.951}, "Os": {"Vzz_1e21_V_per_m2": -16.6, "asymmetry": 0.19, "Vzz_axis": "at 76° to its shortest bond (to O)", "isotope": "189Os", "quadrupole_coupling_size_MHz": 345, "highest_NQR_line_MHz": 173}, "As": {"Vzz_1e21_V_per_m2": 3.58, "asymmetry": 0.66, "isotope": "75As", "quadrupole_coupling_size_MHz": 26.9, "highest_NQR_line_MHz": 14.4}, "O1": {"Vzz_1e21_V_per_m2": 9.08, "asymmetry": 0.75, "isotope": "17O", "quadrupole_coupling_size_MHz": 5.62, "highest_NQR_line_MHz": 1.55}, "O2": {"Vzz_1e21_V_per_m2": 8.96, "asymmetry": 0.71, "isotope": "17O", "quadrupole_coupling_size_MHz": 5.55, "highest_NQR_line_MHz": 1.54}, "O3": {"Vzz_1e21_V_per_m2": 8.19, "asymmetry": 0.63, "isotope": "17O", "quadrupole_coupling_size_MHz": 5.07, "highest_NQR_line_MHz": 1.43}, "O4": {"Vzz_1e21_V_per_m2": 6.14, "asymmetry": 0.9, "isotope": "17O", "quadrupole_coupling_size_MHz": 3.8, "highest_NQR_line_MHz": 1.02}, "O5": {"Vzz_1e21_V_per_m2": 4.88, "asymmetry": 0.4, "isotope": "17O", "quadrupole_coupling_size_MHz": 3.02, "highest_NQR_line_MHz": 0.879}, "O6": {"Vzz_1e21_V_per_m2": -8.53, "asymmetry": 0.85, "isotope": "17O", "quadrupole_coupling_size_MHz": 5.28, "highest_NQR_line_MHz": 1.43}}}, "ground_state": {"method": "r²SCAN", "program": "dft", "energy_above_hull_meV_per_atom": 50, "magnetic_order": "antiferromagnetic", "kind_of_order_is_decided_in_this_method": false}, "notes_on_the_results": {"notes": ["By Löwdin's projections in the DFT code, Os's d orbitals hold 5.57 electrons, and dxy + dx²−y² − (dxz + dyz)/2 − dz² is −0.36, with z along the axis of Vzz. These counts move charge from anions to cations, so they compare only between sites with like neighbours, and to about 0.03 electron. A positive imbalance makes Vzz more positive, but uneven p orbitals, which aren't counted, often outweigh it.", "Where the asymmetry is near 1, Vzz's sign and axis say little.", "The remaining notes are on the crystal's structure and ground state.", "The crystal's relaxation began in space group P312 with 9 atoms in the primitive cell, and didn't keep that symmetry.", "The magnetic order is undecided, since the states that were compared may fill their orbitals differently.", "Against the structure on which the magnetic orders were first compared, the lowest one's relaxation shifts atoms by up to 0.18 Å.", "The ground state's band edges weren't searched for again with spin–orbit coupling, so its gap with that may be too wide.", "Without a U, the gap in r²SCAN of a compound with moments on an open d shell can be several times too narrow."]}, "run_times": {"this_property": ["r²SCAN single point with electric field gradients (36 atoms, 128 k-points, spin-polarised): 44 s on 16 vCPUs (Intel Xeon).", "r²SCAN single point (36 atoms, 128 k-points, spin-polarised): 3.3 min on 16 vCPUs (Intel Xeon).", "Together these used 65 vCPU-minutes."]}}